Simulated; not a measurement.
{"formula": "Ca2MnO4", "space_group": "Pbam", "property": "magnetocrystalline anisotropy and orbital moments", "method": {"name": "r²SCAN with spin–orbit coupling, in the projected form, by second variation, without the spins' canting", "program": "dft", "known_error": "On insulators with first-row d³ or high-spin d⁵ ions in our tests, it missed the measured anisotropy by up to 0.35 meV per magnetic atom. On eight of those in the DFT code, second variation missed by up to 0.13 meV, which was half of that crystal's measured value, and gave the wrong sign for one with a tiny anisotropy. r²SCAN has no unique form for spins that can tilt. On 60 random magnets with small cells, in the DFT code but with older PAW data and coarser k-meshes, the spin–orbit part in its multicollinear form, which we trust less, differed from the projected form's by a median of 21%, and had the other sign for 6."}, "notes": ["These values belong to the calculated collinear order, which may well not be the real one, and another order would have others.", "The anisotropy is for 0 K, and includes the dipolar energy. We haven't tested the orbital moments against measurements.", "An element's sites are numbered as they come in the structure.", "The remaining notes are on the crystal's structure and ground state.", "In our tests on oxides, the gap in r²SCAN with a U missed measured ones by 0.5 eV on average, and was about as often too wide as too narrow.", "r²SCAN+U can choose the wrong magnetic order, or give one to a crystal that really has none."], "caution": "Some of these results are doubtful; see the notes after them.", "values": {"anisotropy_constant_MJ_per_m3": 0.094, "anisotropy_energy_meV_per_magnetic_atom": 0.048, "easy_axis": "a", "hard_axis": "c", "direction_is_clear_of_the_known_error": false, "orbital_moments_μB": {"spins along a": {"Mn": -0.015, "O1": -0.002}, "spins along b": {"Mn": -0.016, "O1": -0.003}}}, "structure": {"cell": {"a": 5.672, "b": 9.327, "c": 3.109}, "sites": [["Ca", "4g", 0.0799, 0.3177, 0], ["Mn", "2b", 0, 0, 0.5], ["O", "4g", 0.2098, 0.0489, 0], ["O", "4h", 0.1254, 0.8141, 0.5]], "relaxed_in": "r²SCAN+U (U = 1.7 eV on Mn)", "starting_structure": "a calculated one from the Open Quantum Materials Database"}, "ground_state": {"method": "r²SCAN+U", "program": "dft", "energy_above_hull_meV_per_atom": 46, "magnetic_order": "antiferromagnetic"}, "notes_on_the_results": {"notes": ["In the calculated order, spins are parallel out to 3.11 Å, and opposed in all of the Mn–Mn pairs at 5.46 Å and in none at 5.67 Å. The real crystal's pattern can be another.", "Spin–orbit coupling is added to the collinear state by second variation. In r²SCAN the spin moments within atomic spheres are Mn ±2.57, O2 ±0.04 μB. This calculation leaves out the U, so its moments and gap differ from the ground state's. Without spin–orbit coupling, and on a rough k-mesh, the gap is about 2.0 eV.", "The easiest direction comes out as a. Spins along b cost 0.048 meV per magnetic atom more, and along c, the hardest, 0.066. The barrier between the first two is K = 0.094 MJ/m³. K is less than semilocal functionals usually miss by in an insulator, so which direction is easier isn't settled.", "In meV per magnetic atom, the energy along b less that along a is made of +0.0294 from spin–orbit coupling in second variation and +0.0187 from the dipolar fields between the atoms (without a sample's shape). Half the change in each element's spin–orbit energy is Ca −0.0020, Mn +0.0258, O +0.0047. That splits what two elements cause together equally between them, and would add up to the first part if second order were exact.", "Orbital moments are means over a site's atoms, projected on orthogonalised (Löwdin) atomic orbitals, in second variation, and positive where parallel to the atom's spin.", "The dipolar part is summed over the spin density of the run without spin–orbit coupling. It leaves out each atom's field on itself, taking an atom to be all the points that lie nearest to it. With touching spheres as the atoms, it would be +0.0260 meV per magnetic atom, in place of +0.0187.", "In its projected form, r²SCAN sees the spin density only along the direction that is being tested, so a tilt of the spins away from that direction has no exchange field. Symmetry lets the spins cant when they lie along some of these directions. The projected form leaves out the energy of that canting, which can exceed the whole anisotropy, and reverse its sign. Second variation in the multicollinear form, which includes canting but can also give an ion a false anisotropy, above all one of spin ½, would make the whole energy along b less that along a +0.045 meV per magnetic atom, in place of +0.048.", "The finest k-mesh has 512 points, with a smearing of 0.05 eV. The directions are compared by their free energies at that smearing. The PAW data and the cutoff, of 594 eV, are the defaults of the DFT code.", "The remaining notes are on the crystal's structure and ground state.", "The crystal lies 46 meV per atom above another structure of this formula, one from the Materials Project in space group I4_1/acd."]}, "run_times": {"this_property": ["r²SCAN single point (14 atoms, 64 k-points, spin-polarised): 23 s on 4 vCPUs (Intel Xeon).", "NumPy and SciPy, dipolar sum over the spin density: 14 s on 4 vCPUs (Intel Xeon).", "r²SCAN single point with force-theorem magnetic anisotropy, continued from the converged state, 3 runs (14 atoms, 64 k-points, spin-polarised): from 68 s to 4.6 min (512-point k-mesh for the non-self-consistent bands) on 4 vCPUs (Intel Xeon), summing to 9.4 min.", "Together these used 40 vCPU-minutes."]}}